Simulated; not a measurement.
{"material": "P6₃/mmc Co(0001) on P6₃/mmc Ta₄AlC₃(0001)", "family": "joints between two conductors", "design": {"substrate": "Ta4AlC3", "film": "Co", "fit": 1}, "method": "One abrupt interface between two stoichiometric slabs in vacuum, at 0 K, with the film strained to the substrate. Indices are on the axes of each space group's standard setting. Each crystal was relaxed beforehand in r²SCAN+rVV10 in VASP. The learned potential PET-MAD ranked its faces and endings, and with D3 chose the arrangement, and but for magnetic metals and some other magnets set the film's thinning and inner displacements and each slab's far face, which DFT holds as they are. r²SCAN+rVV10 in our DFT code (PAW, 480 eV, dipole correction) relaxed up to 6 Å on each side of the interface, and the same atoms of each slab alone, for up to three pairs of endings. The values are those of the pair with the highest work of separation less the cost of its two cuts, which is the potential's less what the bare slabs gain in DFT.", "check_against_measurements": {"summary": "The works were compared with published values for 30 pairs. The 6 pairs of solid elements, whose values rest on estimated surface energies, were 0.27 J/m² off (root mean square), but the 24 of a metal on a carbide, nitride or boride, mostly measured as liquid drops and then raised by 28% (the median by which the solid metals' calculated surface energies exceed their liquids' measured surface tensions), were 1.3 J/m² too high on average, and their differences hardly beat predicting none (1.15 against 1.26 J/m²). The work functions of 41 faces, nearly all of elements, were 0.31 eV off, and 0.11 eV too low on average. Works between other compounds, and the distance, are unchecked. About a fifth of the library was added after this comparison: most of its magnets, ordered alloys and semimetals, every crystal of over 24 atoms, and those with Pr, Nd or a noble gas.", "properties": {"work of separation": {"bar": "missed, with an error in a change of 1.18 J/m², against a bar of 0.45 and 1.44 for predicting no change", "least_change_taken_as_resolved": "1.45 J/m²"}, "contact potential": {"bar": "missed, with an error in a change of 0.41 eV, against a bar of 0.30 and 0.82 for predicting no change", "least_change_taken_as_resolved": "0.45 eV"}}}, "warnings": ["Nothing tests how far the two crystals would react in time, or whether this interface could be grown. Other faces, endings or oxygen contents can give very different values."], "substrate": {"formula": "Ta4AlC3", "space_group": "P6_3/mmc", "lattice_lengths_A": [3.118, 3.118, 24.13], "face": "(0001)", "cells_in_the_ending": 1, "outer_planes_before_relaxing": "Ta, C at 1.2 Å, Ta at 2.5 Å", "on_the_relaxed_bare_face": "each element's outermost atom lies at a depth of 0.0 Å for Ta, 1.2 Å for C and 9.8 Å for Al", "bare_work_function_eV": 4.94}, "film": {"formula": "Co", "space_group": "P6_3/mmc", "lattice_lengths_A": [2.466, 2.466, 4.003], "face": "(0001)", "cells_in_the_ending": 1, "outer_planes_before_relaxing": "Co, Co at 2.0 Å", "note": "The lattice lengths are the unstrained crystal's, and the bare levels the strained film's.", "bare_work_function_eV": 5.3}, "fit": "7 cells of Co(0001) on 4 of Ta₄AlC₃(0001), with [1-540] along [11-20], in 33.7 Å² and 74 atoms; the film is strained by −4.4% and −4.4% in the plane and +4.9% along its normal", "values": {"work_of_separation_J_per_m2": 5.1, "shortest_distance_across_A": 2.51, "contact_potential_eV": 0.36}, "standard_errors": {}, "definitions": {"work_of_separation_J_per_m2": "The energy to part the interface into two relaxed slabs, with the film still strained.", "shortest_distance_across_A": "The shortest distance between an atom of the substrate and one of the film.", "contact_potential_eV": "The film's work function less the substrate's, on the bare faces that join."}, "search": ["the learned potential PET-MAD, with D3's dispersion, relaxed 32 placings of 2 pairs of endings, and has a work of separation of 6.13 J/m² for this one", "Ta₄AlC₃ ends, before relaxing and in one cell of its face, in Ta, C at 1.2 Å, Ta at 2.5 Å", "Co ends, before relaxing and in one cell of its face, in Co, Co at 2.0 Å", "the potential has no spin, and was given Ni in place of Co", "in the search, ferromagnetic Co kept its bulk's structure throughout"], "other_endings": ["in the same DFT with Ta₄AlC₃ ending in Al, Ta at 2.2 Å, which ranks 0.91 J/m² behind: contact potential +0.88 eV and work of separation 4.22 J/m², with a bare work function of 4.42 eV for Ta₄AlC₃ and Co–Al nearest across (its joined cell's furthest atom, of Co, moved 0.24 Å)"], "bonding": "shortest distance across 2.51 Å (Co–Ta, the film's atom first); contacts within 1.17 times their covalent radii and 0.7 Å of both atoms' shortest: Co–Ta 35.6 per nm² at 2.51–2.85 Å", "structure": {"cell_A": [[6.237, 0.0, 0.0], [-3.118, 5.401, 0.0], [0.0, 0.0, 35.84]], "symbols": "Al Ta C Ta C Ta C Ta Al Ta C Ta C Ta C Ta Al Ta C Ta C Ta C Ta Al Ta C Ta C Ta C Ta Co Co Co Co Co Co Co Co Co Co Co Co Co Co Co Co Co Co Co Co Co Co Co Co Co Co Co Co Co Co Co Co Co Co Co Co Co Co Co Co Co Co", "substrate_atoms": 32, "positions_from_the_learned_potential_A": [[1.56, 0.9, 6.68], [6.23, 0.0, 8.88], [-0.0, 1.8, 10.07], [1.56, 0.9, 11.36], [3.12, 5.4, 12.65], [-0.0, 1.78, 13.99], [1.55, 0.93, 15.31], [3.12, 5.4, 16.49], [0.0, 3.6, 6.68], [4.67, 2.7, 8.88], [-1.56, 4.5, 10.07], [-0.0, 3.6, 11.36], [4.67, 2.7, 12.67], [-1.57, 4.51, 13.99], [-0.0, 3.6, 15.23], [-1.5, 2.68, 16.46], [4.68, 0.9, 6.68], [3.11, 0.0, 8.88], [3.12, 1.8, 10.07], [4.68, 0.9, 11.36], [3.12, 0.0, 12.67], [3.12, 1.8, 14.0], [4.65, 0.88, 15.31], [-0.06, 5.36, 16.46], [3.12, 3.6, 6.68], [1.56, 2.7, 8.88], [1.56, 4.5, 10.07], [3.12, 3.6, 11.36], [1.56, 2.7, 12.67], [1.58, 4.51, 13.99], [3.14, 3.59, 15.31], [1.55, 2.77, 16.46], [2.23, 0.75, 29.16], [1.78, 2.04, 27.06], [2.23, 0.75, 24.96], [1.78, 2.04, 22.86], [2.23, 0.75, 20.76], [1.78, 2.04, 18.66], [0.45, 2.3, 29.16], [0.0, 3.58, 27.06], [0.45, 2.3, 24.96], [0.0, 3.58, 22.86], [0.45, 2.3, 20.76], [0.0, 3.58, 18.66], [3.12, 5.38, 29.16], [-0.44, 1.27, 27.06], [3.12, 5.38, 24.96], [-0.44, 1.27, 22.86], [3.12, 5.38, 20.76], [-0.44, 1.27, 18.66], [-1.34, 3.84, 29.16], [-1.78, 5.13, 27.06], [-1.34, 3.84, 24.96], [-1.78, 5.13, 22.86], [-1.34, 3.84, 20.76], [-1.78, 5.13, 18.66], [4.46, 1.53, 29.16], [4.01, 2.81, 27.06], [4.46, 1.53, 24.96], [4.01, 2.81, 22.86], [4.46, 1.53, 20.76], [4.01, 2.81, 18.66], [0.89, 4.61, 29.16], [3.57, 0.5, 27.06], [0.89, 4.61, 24.96], [3.57, 0.5, 22.86], [0.89, 4.61, 20.76], [3.57, 0.5, 18.66], [2.67, 3.07, 29.16], [2.23, 4.35, 27.06], [2.67, 3.07, 24.96], [2.23, 4.35, 22.86], [2.67, 3.07, 20.76], [2.23, 4.35, 18.66]], "relaxed_positions_A": [[1.56, 0.9, 6.68], [6.23, 0.0, 8.88], [-0.0, 1.8, 10.07], [1.56, 0.9, 11.36], [3.12, 5.4, 12.67], [-0.0, 1.8, 14.01], [1.56, 0.91, 15.29], [3.12, 5.4, 16.47], [0.0, 3.6, 6.68], [4.67, 2.7, 8.88], [-1.56, 4.5, 10.07], [-0.0, 3.6, 11.36], [4.68, 2.7, 12.67], [-1.56, 4.5, 14.01], [-0.0, 3.6, 15.28], [-1.53, 2.7, 16.5], [4.68, 0.9, 6.68], [3.11, 0.0, 8.88], [3.12, 1.8, 10.07], [4.68, 0.9, 11.36], [3.12, 0.0, 12.67], [3.12, 1.8, 14.02], [4.67, 0.9, 15.29], [-0.02, 5.38, 16.5], [3.12, 3.6, 6.68], [1.56, 2.7, 8.88], [1.56, 4.5, 10.07], [3.12, 3.6, 11.36], [1.56, 2.7, 12.67], [1.56, 4.5, 14.01], [3.12, 3.6, 15.29], [1.55, 2.73, 16.5], [2.23, 0.75, 29.16], [1.78, 2.04, 27.06], [2.23, 0.75, 24.96], [1.78, 2.04, 22.93], [2.23, 0.74, 20.9], [1.79, 1.97, 18.88], [0.45, 2.3, 29.16], [0.0, 3.58, 27.06], [0.45, 2.3, 24.96], [0.0, 3.58, 22.92], [0.44, 2.3, 20.82], [0.0, 3.59, 18.72], [3.12, 5.38, 29.16], [-0.44, 1.27, 27.06], [3.12, 5.38, 24.96], [-0.43, 1.26, 22.91], [3.12, 5.38, 20.71], [-0.45, 1.31, 18.68], [-1.34, 3.84, 29.16], [-1.78, 5.12, 27.06], [-1.34, 3.84, 24.96], [-1.79, 5.12, 22.91], [-1.32, 3.85, 20.82], [-1.74, 5.11, 18.68], [4.46, 1.52, 29.16], [4.01, 2.81, 27.06], [4.46, 1.52, 24.96], [4.01, 2.81, 22.93], [4.47, 1.54, 20.91], [3.95, 2.84, 18.89], [0.89, 4.61, 29.16], [3.56, 0.5, 27.06], [0.89, 4.61, 24.96], [3.57, 0.49, 22.93], [0.89, 4.6, 20.82], [3.62, 0.54, 18.89], [2.67, 3.07, 29.16], [2.23, 4.35, 27.06], [2.67, 3.07, 24.96], [2.23, 4.37, 22.91], [2.66, 3.07, 20.9], [2.2, 4.33, 18.68]], "largest_force_eV_per_A": 0.059}, "run_times": ["structure search with the learned potential PET-MAD and D3 (74 atoms): 72 s on 16 vCPUs (Intel Xeon).", "r²SCAN+rVV10 relaxation of a slab in our DFT code, 2 runs (74 atoms): 3,717 to 4,076 s each on 16 vCPUs (Intel Xeon).", "r²SCAN+rVV10 relaxation of a slab in our DFT code, 5 runs (32 to 74 atoms): 36 to 1,843 s each on 16 vCPUs (AMD EPYC, Intel Xeon).", "r²SCAN+rVV10 single point of a slab in our DFT code, 5 runs (32 to 74 atoms): 27 to 1,634 s each on 16 vCPUs (AMD EPYC, Intel Xeon)."]}